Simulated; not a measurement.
{"formula": "WNi6Ir", "space_group": "Fmmm", "property": "orbital make-up of the electronic states", "method": {"name": "r²SCAN, with Löwdin's projections of the states", "program": "our DFT code", "known_error": "In our tests on 61 crystals, our DFT code and VASP agreed within 0.05 eV on a centre and 1 point on a share nine times in ten, but another choice of orbitals often changes a share by 10 to 60% of itself, and typically moves a centre by 0.1 eV, or by 0.3 for an early metal's d and 0.7 for a metal's p."}, "notes": ["Our DFT code projects the states on free atoms' orbitals, made orthogonal by Löwdin's method, and our own script averages over energy, so counts and shares are approximate.", "A shell's centre is the mean energy of the middle 80% of its filled states, over all its element's atoms, and its marks are the means around their 10% and 90% points. Its count includes its share of the bonds, so a formally empty shell has one too.", "Energies are from the Fermi level, and states are counted down to −12 eV, or −17 for W 5d. A shell may have gaps between its marks, so its centre is a mean and needn't be a level. Weight in a distant band can pull a mark far out, and the centre too.", "Densities of states are of both spins, and are converged to about 5%, except beside narrow peaks and in dips. Those at the Fermi level are averaged over about 0.1 eV, so beside a steep edge they take in its tail.", "The rest of the states lies in shells that aren't named, such as most elements' outer s, or in no orbital, as between the atoms. Most metals' empty p shells aren't projected on, so their neighbours' counts and shares take in part of that weight.", "These states are calculated without spin–orbit coupling, which would split Ir 5d and W 5d."], "values": {"filled_shells": {"W 5d": {"electrons_per_atom": 5.0, "centre_eV": -3.82, "lower_mark_eV": -6.0, "upper_mark_eV": -1.1}, "Ni 3d": {"electrons_per_atom": 8.8, "centre_eV": -2.04, "lower_mark_eV": -4.1, "upper_mark_eV": -0.5}, "Ir 5d": {"electrons_per_atom": 8.0, "centre_eV": -3.92, "lower_mark_eV": -5.9, "upper_mark_eV": -0.7}}, "states_at_the_fermi_level_per_eV_per_atom": 0.88, "mean_states_per_eV_per_atom_in_ranges_from_the_fermi_level": {"−1.5 to 0 eV": 1.79, "−0.3 to 0 eV": 1.26, "0 to 0.3 eV": 0.72, "0 to 1.5 eV": 0.69}, "shares_at_the_fermi_level_percent": {"Ni 3d": 72, "Ir 5d": 15, "W 5d": 7, "the rest": 7}, "states_at_the_fermi_level_per_eV_per_atom_of_its_element": {"W 5d": 0.47, "Ni 3d": 0.84, "Ir 5d": 1.03}}, "structure": {"cell": {"a": 5.155, "b": 7.143, "c": 10.071}, "sites": [["W", "4a", 0, 0, 0], ["Ni", "8i", 0, 0, 0.2487], ["Ni", "16j", 0.25, 0.25, 0.128], ["Ir", "4b", 0, 0, 0.5]], "relaxed_in": "r²SCAN", "starting_structure": "a calculated one from the Alexandria database"}, "ground_state": {"method": "r²SCAN", "program": "our DFT code", "energy_above_hull_meV_per_atom": 106, "magnetic_order": "none"}, "notes_on_the_results": {"notes": ["Within 1.5 eV of the Fermi level the density of states, per eV and atom and averaged over about 0.1 eV, is highest (2.28) at −0.50 eV. Within 1.5 eV of the Fermi level it is lowest (0.45) at +1.35 eV."]}, "run_times": {"this_property": ["Our DFT code, r²SCAN single point with density of states (8 atoms, 9×9×9 k-mesh, 17×17×17 k-mesh for the density of states): 39 s on 16 vCPUs (Intel Xeon)."]}}